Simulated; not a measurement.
{"reaction": "BiH2(OtBu) → BiH2 + OtBu", "what": "Loss of OtBu from (tert-butoxo)dihydridobismuth as a radical, in the gas", "ligands": {"OtBu": "tert-butoxo"}, "about": "Each species is calculated as one uncharged molecule in vacuum, in its lowest form found, whatever its form in a real solid, liquid or vapour. Molecules are chosen to fill series, and some have never been made.", "series": ["Loss of OtBu from MH2(OtBu) as a radical, in the gas", "Loss of X from BiH2X as a radical, in the gas", "Loss of OtBu from Bi(OtBu)Z2 as a radical, in the gas"], "method": {"program": "The DFT code, in Gaussian basis sets, with all electrons and scalar relativity (X2C).", "structures": "Shapes, conformers and spins were searched with the learned potential OrbMol-v2. The lowest few of each spin were then relaxed in PBE0-D3(BJ), which also gave the harmonic vibrations. That used x2c-TZVPPall on C and H, and the energies' basis on other atoms.", "energies": "Single points on those structures, each with a search for lower electronic states, in x2c-TZVPPall (quadruple zeta from K on) with added diffuse functions, and with no counterpoise correction. Open shells are unrestricted, and so is a singlet where that lowers it. Each species has the spin that is lowest in ωB97M-V, which is the main method. ωB97M(2) is a double hybrid.", "CCSD(T)": "On restricted Hartree–Fock orbitals, in x2c-TZVPPall, plus MP2's change on going to x2c-QZVPPall with added diffuse functions. Hf to Hg instead have cc-pwCVTZ-PP and cc-pwCVQZ-PP, with core potentials. The valence is correlated, with any shells just under it, and the rest is frozen. It isn't extrapolated to a complete basis.", "thermal_terms": "An ideal gas at 1 bar, of rigid rotors with PBE0-D3(BJ)'s unscaled harmonic vibrations. The entropy of modes under about 100 cm⁻¹ is damped by Grimme's formula. Only one conformer counts, so entropies and free energies of floppy molecules are rough. All the methods share these terms, and the spin–orbit shift.", "charges_and_bond_orders": "Intrinsic charges and spin populations come from the DFT code's own form of intrinsic atomic orbitals, and bond orders are Wiberg–Mayer indices in similar orbitals.", "spin_orbit_coupling": "Its shift is that of self-consistent two-component PBE0, in a triple-zeta basis with spin–orbit core potentials on heavy atoms. A light degenerate radical has its first-order lowering instead, and a free F, Cl or Br atom has its hydride's shift plus that lowering (an atom's from the DFT code's built-in PBE atom)."}, "check_against_measurements": "This reaction counts as unchecked, as the check had too few cases like it. On 36 measured main-group bond enthalpies (nearly all to H, halogens or alkyls, and none of them to Ga or In), ωB97M-V is off by a mean of 10 kJ/mol (3.1%), and passes the marks that were set beforehand.", "check_of_the_search": "Of 139 random reactions that were searched again, with 2.5 times the effort and other random starts, 0 of 263 species and 2 of 32 saddles came out over 4 kJ/mol lower. The largest fall in a barrier was 41 kJ/mol (13%). The reaction enthalpies moved by a mean of 0.1 kJ/mol (0.04%). That leaves out 1 whose repeat hadn't ended.", "products_less_reactants": {"enthalpy_at_298_K_kJ_per_mol": {"ωB97M-V": 225.8, "PBE0-D3(BJ)": 218.4, "r²SCAN-D4": 214.0, "ωB97M(2)": 236.8, "CCSD(T)": 236.8}, "agreement": "The 5 values agree on its sign. They span 23 kJ/mol, or 10% of ωB97M-V's.", "its_parts_kJ_per_mol": {"ωB97M-V electronic energy": 246.9, "spin–orbit shift": -11.1, "PBE0-D3(BJ) zero-point energy": -14.0, "heating to 298 K": 3.9}, "PBE0-D3(BJ)_entropy_at_298_K_J_per_mol_K": 164, "ωB97M-V_Gibbs_energy_at_1_bar_kJ_per_mol": {"298 K": 177, "500 K": 143, "700 K": 109}, "D3(BJ)_dispersion's_part_of_PBE0's_value_kJ_per_mol": 13.3}, "the_broken_bond_in_PBE0-D3(BJ)": {"ligand": "OtBu", "distances_Å": {"Bi–O": 2.066}, "bond_order": 0.77, "relaxed_force_constant_N_per_m": 258, "ligand's_intrinsic_charge_e": -0.46, "ligand's_Bader_charge_e": -0.59, "electronic_energy_to_part_the_unrelaxed_fragments_kJ_per_mol": 244, "their_relaxation_afterwards_kJ_per_mol": {"the rest": 0, "the ligand": -5}}, "ceilings_on_the_rate": {"method": "A rough ceiling, as no path was searched: the equilibrium constant, times the rate at which the two products would rejoin if every collision of hard spheres 5 Å across did so, and at most kT/h. A barrier to rejoining, a change of spin or the need to line up makes the real rate lower, perhaps by powers of ten. It's the forward rate alone, in the high-pressure limit, so a small molecule at a reactor's pressure can be far slower, and a surface far faster. The rates aren't checked against measurements, and an error of 10 kJ/mol changes one 8-fold at 300 °C. The methods share their entropies, whose error can be tenfold too, and isn't in the spread.", "200 °C": {"log10_of_the_rate_per_s": {"ωB97M-V": -6.5, "PBE0-D3(BJ)": -5.7, "r²SCAN-D4": -5.2, "ωB97M(2)": -7.8, "CCSD(T)": -7.7}, "spread_across_methods_in_powers_of_ten": 2.5, "in_ωB97M-V": {"set_by": "the products' parting", "ΔH_kJ_per_mol": 225, "log10_of_the_prefactor_of_exp(−ΔH/RT)_per_s": 18.3}}, "300 °C": {"log10_of_the_rate_per_s": {"ωB97M-V": -2.2, "PBE0-D3(BJ)": -1.5, "r²SCAN-D4": -1.1, "ωB97M(2)": -3.2, "CCSD(T)": -3.2}, "spread_across_methods_in_powers_of_ten": 2.1, "in_ωB97M-V": {"set_by": "the products' parting", "ΔH_kJ_per_mol": 224, "log10_of_the_prefactor_of_exp(−ΔH/RT)_per_s": 18.2}}, "400 °C": {"log10_of_the_rate_per_s": {"ωB97M-V": 0.8, "PBE0-D3(BJ)": 1.4, "r²SCAN-D4": 1.7, "ωB97M(2)": 0.0, "CCSD(T)": 0.0}, "spread_across_methods_in_powers_of_ten": 1.8, "in_ωB97M-V": {"set_by": "the products' parting", "ΔH_kJ_per_mol": 223, "log10_of_the_prefactor_of_exp(−ΔH/RT)_per_s": 18.1}}}, "species": [{"species": "BiH2(OtBu)", "name": "(tert-butoxo)dihydridobismuth", "formula": "C4H11BiO", "spin": "singlet", "starts_relaxed": {"by the learned potential": 32, "by DFT, until clearly higher": 3}, "in_PBE0-D3(BJ)": {"bonds_to_the_centre": [{"ligand": "H", "count": 2, "distances_Å": {"Bi–H": 1.801}, "bond_order": 0.94, "relaxed_force_constant_N_per_m": 186, "ligand's_intrinsic_charge_e": -0.14}, {"ligand": "OtBu", "count": 1, "distances_Å": {"Bi–O": 2.066}, "bond_order": 0.77, "relaxed_force_constant_N_per_m": 258, "ligand's_intrinsic_charge_e": -0.46}], "angles_degrees": {"H–Bi–H": [89], "H–Bi–O": [97, 98]}, "centre's_charge_e": {"intrinsic": 0.73, "Bader": 1.2}, "dipole_moment_D": 1.18, "highest_filled_level_eV": -7.26, "orbital_gap_eV": 6.19, "zero_point_energy_kJ_per_mol": 361.6, "entropy_at_298_K_J_per_mol_K": 401, "strongest_harmonic_infrared_bands_[cm⁻¹,km/mol]": [[555, 50], [963, 114], [1215, 143], [1785, 485], [3133, 63]], "atoms_Å": "Bi 0.000 0.000 0.000; H -0.420 -0.730 1.592; H -0.267 -1.607 -0.768; C -3.305 -1.136 -0.334; C -3.123 0.343 -0.028; C -3.308 0.607 1.459; C -4.120 1.167 -0.833; O -1.846 0.810 -0.452; H -2.616 -1.749 0.251; H -3.123 -1.330 -1.393; H -4.320 -1.457 -0.094; H -4.306 0.311 1.789; H -2.581 0.043 2.048; H -3.175 1.670 1.670; H -3.965 2.229 -0.643; H -5.146 0.909 -0.564; H -3.981 0.985 -1.900"}}, {"species": "BiH2", "name": "bismuth dihydride", "formula": "H2Bi", "spin": "doublet", "⟨S²⟩_in_ωB97M-V": 0.753, "starts_relaxed": {"by the learned potential": 8, "by DFT, until clearly higher": 3}, "in_PBE0-D3(BJ)": {"bonds_to_the_centre": [{"ligand": "H", "count": 2, "distances_Å": {"Bi–H": 1.788}, "bond_order": 0.99, "relaxed_force_constant_N_per_m": 197, "ligand's_intrinsic_charge_e": -0.09}], "angles_degrees": {"H–Bi–H": [90]}, "centre's_charge_e": {"intrinsic": 0.19, "Bader": 0.57}, "centre's_intrinsic_spin_population": 1.06, "dipole_moment_D": 0.89, "highest_filled_level_eV": -6.08, "orbital_gap_eV": 3.09, "zero_point_energy_kJ_per_mol": 26.5, "entropy_at_298_K_J_per_mol_K": 243, "strongest_harmonic_infrared_bands_[cm⁻¹,km/mol]": [[773, 23], [1827, 461]], "atoms_Å": "Bi 0.000 0.000 0.000; H -1.733 -0.134 -0.418; H 0.311 -1.560 -0.816"}}, {"species": "OtBu", "name": "tert-butoxyl radical", "formula": "C4H9O", "smiles": "CC(C)(C)[O]", "spin": "doublet", "⟨S²⟩_in_ωB97M-V": 0.754}], "run_times": ["search over shapes, conformers and spins, with the learned potential OrbMol-v2, 3 runs (3 to 17 atoms): 12 to 132 s each on 4 vCPUs (AMD EPYC, Intel Xeon).", "PBE0-D3(BJ) relaxations and vibrations, in the DFT code (17 atoms): 257 s on 8 vCPUs (AMD EPYC).", "single points in four functionals, with PBE0's charges and bond orders, in the DFT code (17 atoms): 127 s on 8 vCPUs (AMD EPYC).", "PBE0-D3(BJ) relaxations and vibrations, in the DFT code, 2 runs (3 to 14 atoms): 50 to 92 s each on 4 vCPUs (AMD EPYC).", "single points in four functionals, with PBE0's charges and bond orders, in the DFT code, 2 runs (3 to 14 atoms): 35 to 85 s each on 4 vCPUs (AMD EPYC).", "PBE0 single points without and with spin–orbit coupling, in the DFT code (17 atoms): 15 s on 8 vCPUs (AMD EPYC).", "CCSD(T) in a triple-zeta basis, and MP2 in a quadruple-zeta one, in the DFT code, 2 runs (14 to 17 atoms): 158 to 239 s each on 16 vCPUs (AMD EPYC).", "PBE0 single points without and with spin–orbit coupling, in the DFT code, 2 runs (3 to 14 atoms): 5 to 50 s each on 4 vCPUs (AMD EPYC).", "CCSD(T) in a triple-zeta basis, and MP2 in a quadruple-zeta one, in the DFT code (3 atoms): 8 s on 4 vCPUs (AMD EPYC).", "PBE0-D3(BJ) single points of the two unrelaxed fragments, in the DFT code (14 atoms): 15 s on 4 vCPUs (AMD EPYC)."]}